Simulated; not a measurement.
{"formula": "Ba6Mg11F34", "space_group": "P-1", "property": "orbital make-up of the electronic states", "method": {"name": "r²SCAN, with Löwdin's projections of the states", "program": "our DFT code", "known_error": "In our tests on 61 crystals, our DFT code and VASP agreed within 0.05 eV on a centre and 1 point on a share nine times in ten, but another choice of orbitals often changes a share by 10 to 60% of itself, and typically moves a centre by 0.1 eV, or by 0.3 for an early metal's d and 0.7 for a metal's p."}, "notes": ["Our DFT code projects the states on free atoms' orbitals, made orthogonal by Löwdin's method, and our own script averages over energy, so counts and shares are approximate.", "A shell's centre is the mean energy of the middle 80% of its filled states, over all its element's atoms, and its marks are the means around their 10% and 90% points. Its count includes its share of the bonds, so a formally empty shell has one too.", "What a shell has below the lowest energy that is counted, as in the 2s bands of N, O and F, is left out, so its count can be short.", "Energies are from the valence-band top, and states are counted down to −12 eV, or −17 for Ba 5p. A shell may have gaps between its marks, so its centre is a mean and needn't be a level. Weight in a distant band can pull a mark far out, and the centre too.", "The shares of the highest filled and the lowest empty state are means over any states that are degenerate with them. Those within 0.3 eV can differ, since a flatter band nearby can outweigh that state.", "The empty d shell of Ba is projected on for the shares, and not for the counts.", "The d shell of Ba is wide enough to take in part of the neighbours' states, so its weight in the filled states can be too high.", "These states are calculated without spin–orbit coupling, which would split Ba 5p.", "The remaining notes are on the crystal's structure and ground state.", "The gap of a halide in r²SCAN is typically 25 to 35% too narrow, by our tests."], "caution": "Some of these results are doubtful; see the notes after them.", "values": {"filled_shells": {"Ba 5p": {"electrons_per_atom": 5.9, "centre_eV": -8.8, "lower_mark_eV": -9.0, "upper_mark_eV": -7.8}, "F 2p": {"electrons_per_atom": 5.8, "centre_eV": -1.74, "lower_mark_eV": -3.1, "upper_mark_eV": -0.8}}, "shares_within_0.3_eV_of_the_valence_band_top_percent": {"F 2p": 99, "the rest": 1}, "shares_within_0.3_eV_of_the_conduction_band_bottom_percent": {"Ba 5d": 4, "F 2p": 2, "the rest": 94}, "shares_of_the_highest_filled_state_percent": {"F 2p": 99, "the rest": 1}, "shares_of_the_lowest_empty_state_percent": {"Ba 5d": 3, "F 2p": 1, "the rest": 97}}, "structure": {"cell": {"a": 7.495, "b": 9.895, "c": 10.016, "alpha": 81.48, "beta": 72.27, "gamma": 71.82}, "sites": [["Ba", "2i", 0.212, 0.6358, 0.8444], ["Ba", "2i", 0.3257, 0.3454, 0.5314], ["Ba", "2i", 0.3615, 0.0959, 0.2305], ["Mg", "1a", 0, 0, 0], ["Mg", "2i", 0.1071, 0.7504, 0.5103], ["Mg", "2i", 0.1836, 0.4877, 0.2076], ["Mg", "2i", 0.1905, 0.0043, 0.6848], ["Mg", "2i", 0.2696, 0.2549, 0.8918], ["Mg", "2i", 0.3036, 0.7525, 0.1997], ["F", "2i", 0.0512, 0.371, 0.3601], ["F", "2i", 0.0554, 0.8641, 0.6704], ["F", "2i", 0.0603, 0.8926, 0.174], ["F", "2i", 0.0729, 0.4016, 0.8172], ["F", "2i", 0.1164, 0.1445, 0.0257], ["F", "2i", 0.1424, 0.1367, 0.5258], ["F", "2i", 0.156, 0.6266, 0.3492], ["F", "2i", 0.1999, 0.3719, 0.0569], ["F", "2i", 0.2401, 0.8968, 0.8666], ["F", "2i", 0.2648, 0.8539, 0.3647], ["F", "2i", 0.3072, 0.62, 0.0754], ["F", "2i", 0.3209, 0.1349, 0.7346], ["F", "2i", 0.3283, 0.6127, 0.5662], ["F", "2i", 0.42, 0.3602, 0.245], ["F", "2i", 0.4429, 0.3681, 0.7693], ["F", "2i", 0.4443, 0.882, 0.5967], ["F", "2i", 0.4785, 0.8619, 0.0719]], "relaxed_in": "r²SCAN", "starting_structure": "a measured one from the Crystallography Open Database"}, "ground_state": {"method": "r²SCAN", "program": "our DFT code", "energy_above_hull_meV_per_atom": 2, "magnetic_order": "none"}, "notes_on_the_results": {"notes": ["The highest energy at which Ba 5p holds most of the states is −8.61 eV, and the next band begins 4.55 eV above that.", "The rest of the states lies in shells that aren't named, such as most elements' outer s, or in no orbital, as between the atoms. At the conduction-band bottom it is so large that the named shells are a poor description. Most metals' empty p shells aren't projected on, so their neighbours' counts and shares take in part of that weight."]}, "run_times": {"this_property": ["Our DFT code, r²SCAN single point with density of states, 2 runs (51 atoms, 36 k-points, 288-point k-mesh for the density of states): 4.0 to 5.0 min each on 16 vCPUs (AMD EPYC).", "Of these, the runs added for the analysis of the shells (methods run: r²SCAN) used 64 vCPU-minutes.", "Of these, the runs added for the analysis of the band edges (methods run: r²SCAN) used 80 vCPU-minutes.", "A calculation may also rest on runs that weren't added for it."]}}